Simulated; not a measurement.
{"formula": "Ti5ZnIn4", "space_group": "P4/mmm", "property": "a calculation that gave no result", "of": {"calculation": "magnetocrystalline anisotropy", "settings": {"functional": "r2SCAN", "self-consistent": false}}, "method": {"name": "magnetocrystalline anisotropy, for the crystal as relaxed in r²SCAN", "program": "dft"}, "notes": ["The remaining notes are on the crystal's structure and ground state.", "r²SCAN can give a metal moments that are too large, or that the real one lacks, and can choose the wrong order."], "caution": "The crystal's structure or ground state is in some doubt; see the notes after the results.", "structure": {"cell": {"a": 2.958, "c": 20.969}, "sites": [["Ti", "1a", 0, 0, 0], ["Ti", "2g", 0, 0, 0.2049], ["Ti", "2g", 0, 0, 0.4131], ["Zn", "1d", 0.5, 0.5, 0.5], ["In", "2h", 0.5, 0.5, 0.1025], ["In", "2h", 0.5, 0.5, 0.308]], "relaxed_in": "r²SCAN", "starting_structure": "a calculated one from the Alexandria database"}, "ground_state": {"method": "r²SCAN", "program": "dft", "energy_above_hull_meV_per_atom": 15, "magnetic_order": "ferrimagnetic", "kind_of_order_is_decided_in_this_method": false}, "notes_on_the_results": {"notes": ["The anisotropy is not settled, since the spins' response to spin–orbit coupling could not be solved.", "The remaining notes are on the crystal's structure and ground state.", "The magnetic order is undecided, since the lowest states are too close to rank with confidence."]}, "run_times": {"this_calculation": ["r²SCAN single point with force-theorem magnetic anisotropy, stopped by an error (10 atoms, 196 k-points, spin-polarised): 47 s on 16 vCPUs (AMD EPYC)."]}}